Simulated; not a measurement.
{"formula": "PrBi", "space_group": "Fm-3m", "property": "Seebeck coefficient against doping and temperature", "of": {"carriers": "electrons"}, "method": {"name": "Boltzmann equation at a constant relaxation time, on HSE06's bands without spin–orbit coupling, as our own script fitted them to its levels and r²SCAN's", "program": "Our DFT code and BoltzTraP2 26.3.1", "known_error": "In our tests on five undoped semimetals at 300 K, it had the wrong sign in two, and missed the measured coefficients by 8 to 79 μV/K, while it gave another, Fe₂VAl, a false gap of about 1 eV. In later tests with our DFT code on ScAs and WSi₂, whose bands overlap by over 1 eV, it had the right signs, and missed their small coefficients by up to 7 μV/K. Our only test on a doped crystal whose bands overlap by over 0.1 eV in r²SCAN was Cu₃SbSe₄, which is really a semiconductor, and there it missed measured coefficients by up to 370 μV/K. Those tests were with spin–orbit coupling."}, "notes": ["Each mass is that of one parabolic band with as many electrons and the same conductivity or Seebeck coefficient. Those are of the electrons alone, and count the undoped crystal's own among them.", "While one sign of carrier conducts, the coefficient depends on how the relaxation time changes with energy, and not on its length. The second set of values has scattering in proportion to the density of states, which in doped crystals missed measurements by more, nearly always falling short, and sometimes had the wrong sign. Among undoped semimetals it had the measured sign in CoSi, NbP, NbAs, TaAs and ScAs, but on r²SCAN's bands not in Fe₂VAl.", "Doping only moves the Fermi level in the static crystal's bands, which is crude at 10²¹ per cm³. Phonon drag and polarons are left out, and whether the crystal can be so doped or so heated isn't calculated.", "The remaining notes are on the crystal's structure and ground state.", "Pr is calculated as trivalent, with its 4f electrons held in the core, so their moment and levels are left out. Its PAW file is pslibrary's, regenerated with an added f projector that was set by agreement with VASP.", "The ground state's values with spin–orbit coupling are our DFT code's without it, plus the changes that VASP finds in r²SCAN, since our DFT code can't add it with our PAW files that hold 4f electrons in the core."], "caution": "Some of these results are doubtful; see the notes after them.", "values": {"net_doping_per_cm3": [1e+18, 1e+19, 1e+20, 1e+21], "seebeck_coefficient_microvolt_per_K": {"300 K": [-4, -4, -4, -9], "600 K": [-7, -7, -9, -18], "900 K": [-10, -10, -12, -26]}, "seebeck_coefficient_with_scattering_by_density_of_states_microvolt_per_K": {"300 K": [1, 1, 1, 0], "600 K": [2, 2, 2, -1], "900 K": [1, 1, 1, -1]}, "conductivity_over_relaxation_time_1e18_per_ohm_m_s": {"300 K": [100, 100, 110, 140], "600 K": [110, 110, 110, 140], "900 K": [110, 110, 110, 140]}, "undoped_seebeck_coefficient_microvolt_per_K": {"300 K": -4, "600 K": -7, "900 K": -10}, "undoped_seebeck_coefficient_with_scattering_by_density_of_states_microvolt_per_K": {"300 K": 1, "600 K": 2, "900 K": 1}, "undoped_conductivity_over_relaxation_time_1e18_per_ohm_m_s": {"300 K": 100, "600 K": 110, "900 K": 110}, "undoped_carriers_of_each_sign_per_cm3": {"300 K": 3.4e+20, "600 K": 3.6e+20, "900 K": 3.8e+20}, "fermi_level_above_the_conduction_band_bottom_eV": {"300 K": [0.41, 0.41, 0.44, 0.69], "600 K": [0.4, 0.41, 0.43, 0.69], "900 K": [0.4, 0.4, 0.43, 0.68]}, "conductivity_mass_in_electron_masses": {"300 K": [0.18, 0.18, 0.19, 0.26], "600 K": [0.18, 0.19, 0.19, 0.26], "900 K": [0.19, 0.2, 0.2, 0.27]}, "seebeck_mass_in_electron_masses": {"300 K": [0.42, 0.42, 0.44, 0.55], "600 K": [0.43, 0.43, 0.45, 0.56], "900 K": [0.45, 0.45, 0.46, 0.57]}, "highest_power_factor_over_relaxation_time_1e10_W_per_m_K2_s": {"300 K": 1.1, "600 K": 4.3, "900 K": 9.3}, "doping_at_that_power_factor_per_cm3": {"300 K": 1e+21, "600 K": 1e+21, "900 K": 1e+21}, "seebeck_coefficient_at_that_power_factor_microvolt_per_K": {"300 K": -9, "600 K": -18, "900 K": -26}, "overlap_of_these_bands_eV": 1.01}, "structure": {"cell": {"a": 6.521}, "sites": [["Pr", "4a", 0, 0, 0], ["Bi", "4b", 0.5, 0.5, 0.5]], "relaxed_in": "r²SCAN+rVV10", "starting_structure": "a measured one from the Crystallography Open Database"}, "ground_state": {"method": "r²SCAN+rVV10", "program": "our DFT code", "energy_above_hull_meV_per_atom": 0, "magnetic_order_without_4f_moments": "none"}, "notes_on_the_results": {"notes": ["The bands are r²SCAN's, corrected by a fit to HSE06's own levels at 78 k-points. Near the edges the fit misses a point that is left out of it by about 1 meV, on average.", "The bands have an overlap of 1.01 eV, against an overlap of 0.97 eV in r²SCAN. A narrow gap or an overlap can change much with the method, and these results with it. The 4f electrons of Pr are held in the core. That leaves out their moments, which would scatter the carriers, and their levels, which may lie in the gap and trap them.", "Within 0.3 eV of their bottom, the conduction bands have minima at X (3 valleys). Valleys with a barrier of under 15 meV between them count as one.", "These bands leave out spin–orbit coupling, which our DFT code can't give with the PAW files that we made to hold 4f in the core. It would change the coefficient wherever it splits or moves a band's edge. In VASP's r²SCAN, the bands have an overlap of 1.06 eV with it, and an overlap of 0.94 eV without.", "BoltzTraP2 interpolated the bands from 524 k-points that symmetry leaves distinct, and misses further points in and around the overlap by about 2 meV.", "If the real crystal has a gap, even HSE06 may leave it too narrow or closed, since the structure was relaxed without one, which can move the bonds that set it.", "The undoped crystal's own electrons and holes change the coefficient by 10 μV/K or more up to 10²⁰ per cm³ at 300 K, up to 10²¹ at 600 K and up to 10²¹ at 900 K, and the second set's often at heavier doping and lower temperature too. Those values hang on the overlap, and on giving electrons and holes the same relaxation time.", "The undoped values hang on the overlap, and the coefficient above all on the assumption that electrons and holes have the same relaxation time. At 300, 600 and 900 K the two sets disagree even in its sign, so the bands alone don't settle it.", "The highest power factor is sought among the dopings of 10¹⁷ to 10²¹ per cm³ that give the coefficient the carriers' own sign, and leave the Fermi level within 0.5 eV of the overlap. At 300, 600 and 900 K it is still rising at one of those limits. At 300, 600 and 900 K its coefficient is under 100 μV/K in size, so the carriers' own conduction of heat would leave a poor thermoelectric."]}, "run_times": {"this_property": ["Our DFT code, r²SCAN single point, 2 runs (2 atoms): 4 s (5×5×5 k-mesh) and 5 s (15×15×15 k-mesh) on 4 vCPUs (AMD EPYC).", "Our DFT code, r²SCAN single point with band energies, 7 runs (2 atoms, 9×9×9 k-mesh): from 4 s (bands at 22 k-points) to 8 s (bands at 206 k-points) on 4 vCPUs (AMD EPYC), summing to 40 s.", "Gaussian-process model of a hybrid's correction to the bands, 4 runs: 2 s each on 4 vCPUs, summing to 8 s.", "Our DFT code, HSE06 single point with band energies, 3 runs (2 atoms, 5×5×5 k-mesh, light settings): from 45 s (bands at 20 k-points) to 65 s (bands at 28 k-points) on 16 vCPUs (AMD EPYC), summing to 2.6 min.", "BoltzTraP2, band interpolation and Boltzmann transport (2 atoms, 6 bands, 524 irreducible k-points): 22 s on 4 vCPUs (Intel Xeon).", "BoltzTraP2, band interpolation and search for valleys (2 atoms, 6 bands, 524 irreducible k-points): 25 s on 4 vCPUs (Intel Xeon).", "Together these used 49 vCPU-minutes."]}}